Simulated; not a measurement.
{"formula": "NaBe2(BO3)F2", "space_group": "C2", "property": "refractive index and optical absorption", "method": {"name": "r²SCAN by independent particles, moved to HSE06's gap, without excitons, local fields, phonons or spin–orbit coupling", "program": "dft", "known_error": "In our tests on 54 crystals with direct gaps over 1.2 eV, it missed the refractive index measured below the gap by 3% on average, while Abbe numbers were about a quarter too high, and absorption near the edge was often only half the measured."}, "notes": ["The onsets share the error of HSE06's gap. In our tests on 19 crystals other than halides to which it gave over 6 eV, HSE06 missed the measured gap, mostly an edge of absorption, by 0.65 eV on average, and was usually too narrow.", "The remaining notes are on the crystal's structure and ground state.", "The gap in r²SCAN is typically 20 to 30% too narrow, by our tests."], "structure": {"cell": {"a": 12.523, "b": 8.674, "c": 7.582, "beta": 113.76}, "sites": [["Na", "2a", 0, 0, 0], ["Na", "2a", 0, 0.3972, 0], ["Na", "2b", 0, 0.263, 0.5], ["Na", "2b", 0, 0.8555, 0.5], ["Be", "4c", 0.1805, 0.4866, 0.7985], ["Be", "4c", 0.188, 0.7652, 0.3004], ["Be", "4c", 0.2163, 0.0172, 0.8048], ["Be", "4c", 0.2237, 0.2348, 0.3047], ["B", "4c", 0.2104, 0.7539, 0.9749], ["B", "4c", 0.2258, 0.4958, 0.4844], ["O", "4c", 0.1993, 0.6751, 0.8118], ["O", "4c", 0.2048, 0.6739, 0.1268], ["O", "4c", 0.2205, 0.4139, 0.6354], ["O", "4c", 0.2244, 0.6529, 0.4859], ["O", "4c", 0.2328, 0.9099, 0.991], ["O", "4c", 0.2381, 0.4198, 0.3351], ["F", "4c", 0.0543, 0.4416, 0.7532], ["F", "4c", 0.0642, 0.8259, 0.247], ["F", "4c", 0.0888, 0.0594, 0.6938], ["F", "4c", 0.0963, 0.196, 0.1872]], "relaxed_in": "r²SCAN", "starting_structure": "a measured one from the Crystallography Open Database"}, "values": {"refractive_index_at_long_wavelengths": 1.45, "electronic_permittivity": 2.1, "refractive_index_at_589_nm": 1.46, "refractive_index_at_589_nm_by_polarisation": {"nearly perpendicular to the bc plane": 1.42, "along b": 1.47, "at 3° from c": 1.48}, "birefringence_at_long_wavelengths": 0.053, "birefringence_at_589_nm": 0.055, "abbe_number": 97, "onset_of_direct_absorption_at_1_per_μm_eV": 8.64, "onset_above_band_gap_eV": 0.66, "onset_of_direct_absorption_at_10_per_μm_eV": 9.74, "direct_absorption_at_589_nm_per_μm": 0, "efficiency_of_an_ideal_solar_cell_0.5_μm_thick_by_direct_absorption_percent": 0.0}, "ground_state": {"method": "r²SCAN", "program": "dft", "energy_above_hull_meV_per_atom": 6, "magnetic_order": "none"}, "notes_on_the_results": {"notes": ["Every transition is moved up by 1.18 eV, which makes the least direct gap 7.97 eV, as in HSE06. That is also its band gap.", "The transition across r²SCAN's least direct gap, at Γ, is weak: its Kane energy 2|p|²/m is 0.18 eV, as a mean over polarisations. The first transition at that point whose mean Kane energy is 1 eV or more lies 0.68 eV higher.", "Direct absorption that is under 1 per μm, but can still matter in a thick piece, begins at the least direct gap of 7.97 eV.", "Some polarisation reaches 1 per μm at 8.61 eV, and at 8.95 eV all of them do, a spread of 0.35 eV. The first polarisation lies at 8° from c and the last nearly perpendicular to the bc plane, 75° apart.", "Up to 15 eV, the mean ε₂, smoothed, has peaks of 2.9 at 10.4 eV and 1.5 at 13.3 eV."]}, "run_times": {"this_property": ["HSE06 single point with band energies (36 atoms, 18 k-points, bands at 5 k-points): 55 s on 16 vCPUs (AMD EPYC).", "r²SCAN single point with independent-particle optics, 2 runs (36 atoms, 48 k-points): 22 s (1 k-point for the optics, 70 empty bands) and 4.5 min (101 empty bands) on 16 vCPUs (AMD EPYC).", "Together these used 93 vCPU-minutes."]}}